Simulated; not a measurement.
{"formula": "Ti6CoNi2", "space_group": "Amm2", "property": "plasma frequency and Fermi velocity", "method": {"name": "r²SCAN", "program": "The DFT code and BoltzTraP2 26.3.1", "known_error": "In our tests on 28 metals, its plasma frequencies missed the measured ones by 13% in the median and were mostly too high, most of all in the magnets Fe and FeSn, at 1.7 and 2.6 times the measured."}, "notes": ["BoltzTraP2 interpolated the bands from 655 irreducible k-points. The sums over the Fermi surface are at 300 K, without spin–orbit coupling. The plasma frequency is Drude's, unscreened. All electrons are taken to have one mean free path λ, which isn't calculated. Correlations that make electrons heavier are left out.", "The remaining notes are on the crystal's structure and ground state.", "r²SCAN puts the magnetic metals Cr, Fe and Co too low in energy beside many of their compounds, so one that has been made can seem unstable, most of all where that element is among its competing phases."], "structure": {"cell": {"a": 4.054, "b": 11.648, "c": 5.737}, "sites": [["Ti", "2a", 0, 0, 0], ["Ti", "2b", 0.5, 0, 0.33], ["Ti", "4d", 0, 0.1926, 0.395], ["Ti", "4e", 0.5, 0.1277, 0.7523], ["Co", "2a", 0, 0, 0.57], ["Ni", "4e", 0.5, 0.1783, 0.1375]], "relaxed_in": "r²SCAN", "starting_structure": "a calculated one from the Alexandria database"}, "values": {"plasma_frequency_eV": 2.23, "rms_fermi_velocity_1e5_m_per_s": 2.24, "resistivity_times_mean_free_path_1e-16_ohm_m2": 24.5, "lowest_plasma_frequency_eV": 2.03, "highest_plasma_frequency_eV": 2.34, "resistivity_times_mean_free_path_along_best_axis_1e-16_ohm_m2": 23.0, "resistivity_times_mean_free_path_along_worst_axis_1e-16_ohm_m2": 25.8}, "ground_state": {"method": "r²SCAN", "program": "dft", "energy_above_hull_meV_per_atom": 83, "magnetic_order": "none"}, "notes_on_the_results": {"notes": ["The plasma frequency is 2.34 eV along c, 2.32 along b and 2.03 along a, with a root mean square of 2.23. On their own k-mesh, these sums have 0.57 states per eV and atom at the Fermi level.", "The resistivity times λ is 23.0 × 10⁻¹⁶ Ω m² along a, 24.9 along c and 25.8 along b, with a harmonic mean of 24.5."]}, "run_times": {"this_property": ["r²SCAN single point with band energies (9 atoms, 320 k-points, bands at 100 k-points): 39 s on 4 vCPUs (Intel Xeon).", "r²SCAN single point with band energies, 4 runs (9 atoms, 320 k-points): from 22 s (bands at 257 k-points) to 41 s (bands at 320 k-points) on 16 vCPUs (Intel Xeon), summing to 2.0 min.", "BoltzTraP2, band interpolation and Boltzmann transport, 3 runs (9 atoms, 8 bands): from 3 s (100 irreducible k-points) to 6 s (655 irreducible k-points) on 4 vCPUs (AMD EPYC), summing to 13 s.", "Together these used 35 vCPU-minutes."]}}